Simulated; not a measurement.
{"formula": "Ni2VGa", "space_group": "Fm-3m", "property": "electron–phonon coupling and superconductivity", "method": {"name": "An attempt at harmonic phonons and their coupling to the electrons by linear response in r²SCAN, without spin–orbit coupling", "program": "dft", "known_error": "In our tests, several metals that have been made had an imaginary phonon in PBEsol, and of the 48 that didn't, three had one in r²SCAN."}, "values": {"electron_phonon_coupling_lambda": null, "superconducting_temperature_K": null}, "structure": {"cell": {"a": 5.741}, "sites": [["Ni", "8c", 0.25, 0.25, 0.25], ["V", "4a", 0, 0, 0], ["Ga", "4b", 0.5, 0.5, 0.5]], "relaxed_in": "r²SCAN", "starting_structure": "a measured one from the Crystallography Open Database"}, "ground_state": {"method": "r²SCAN", "program": "dft", "energy_above_hull_meV_per_atom": 15, "magnetic_order": "none"}, "notes_on_the_results": {"notes": ["No value is given. In r²SCAN it has an imaginary harmonic phonon, of 5.3i meV at q = (0.67, 0.67, 0) in the reciprocal axes of the cell that is given. The crystal may distort, or be held by its atoms' own motion, or the functional may be wrong. In that phonon, Ni has 73% of the atoms' mean square displacement and Ga 20%. Of the mean square motion between Ni and its nearest neighbours (V and Ga), 6% is along the bonds and the rest across them."]}, "run_times": {"this_property": ["r²SCAN single point (4 atoms, 6×6×6 k-mesh): 4 s on 4 vCPUs (Intel Xeon).", "r²SCAN relaxation, 2 runs (4 atoms): 6 s (9×9×9 k-mesh, 3 steps) and 18 s (16×16×16 k-mesh, 2 steps) on 4 vCPUs (Intel Xeon).", "r²SCAN DFPT electron–phonon coupling with its ground state, Boltzmann resistivity and Eliashberg equations, stopped early after an imaginary phonon (4 atoms, 9×9×9 k-mesh, 3×3×3 q-mesh): 35 s on 16 vCPUs (AMD EPYC).", "Together these used 11 vCPU-minutes."]}}